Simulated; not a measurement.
{"formula": "Rb2K3CuAs2", "space_group": "P6_3/mmc", "property": "band gap", "method": {"name": "HSE06, without phonons or spin–orbit coupling, but for the values that name the coupling", "program": "dft", "known_error": "In our tests on 80 compounds of Cu or Ag, HSE06 missed the measured gap by 0.35 eV on average, and was usually too narrow."}, "structure": {"cell": {"a": 5.859, "c": 18.553}, "sites": [["Rb", "4e", 0, 0, 0.1466], ["K", "2c", "1/3", "2/3", 0.25], ["K", "4f", "1/3", "2/3", 0.0497], ["Cu", "2d", "1/3", "2/3", 0.75], ["As", "4f", "1/3", "2/3", 0.6259]], "relaxed_in": "r²SCAN+rVV10", "starting_structure": "a calculated one, made by putting other elements into a structure from the Materials Project or the Crystallography Open Database and relaxing it with the learned potential PET-OMat"}, "values": {"band_gap_eV": 0.81, "gap_type": "indirect", "valence_top_at": "M", "conduction_bottom_at": "Γ", "least_direct_gap_eV": 1.0, "least_direct_gap_at": "Γ", "band_gap_with_spin_orbit_eV": 0.81}, "ground_state": {"method": "r²SCAN+rVV10", "program": "dft", "energy_above_hull_meV_per_atom": 34, "band_gap_eV": 0.46, "magnetic_order": "none"}, "notes_on_the_results": {"notes": ["Spin–orbit coupling doesn't change the gap in r²SCAN on this structure, and so is taken not to change HSE06's."]}, "run_times": {"this_property": ["HSE06 single point with band energies (16 atoms, 50 k-points, bands at 4 k-points): 39 s on 32 vCPUs (Intel Xeon).", "r²SCAN single point, 2 runs (16 atoms): 24 s (98 k-points) and 34 s (32 k-points) on 4 vCPUs (Intel Xeon).", "r²SCAN single point with band energies (16 atoms, 54 k-points, bands at 45 k-points): 14 s on 16 vCPUs (Intel Xeon).", "r²SCAN single point with band energies (16 atoms, 54 k-points, bands at 18 k-points): 25 s on 4 vCPUs (Intel Xeon).", "r²SCAN+SOC single point with band energies (16 atoms, 50 k-points, with a search for the band edges over many further k-points): 12 s on 16 vCPUs (AMD EPYC).", "Together these used 33 vCPU-minutes.", "Of these, the runs added for a study of the band edges with spin–orbit coupling (methods run: r²SCAN, r²SCAN+SOC) used 12 vCPU-minutes.", "A calculation may also rest on runs that weren't added for it."]}}